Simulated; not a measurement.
{"case": "Sn in place of Al, Ga or In at the interface of In₀.₅Al₀.₅As on In₀.₅Ga₀.₅As(001)", "method": "The results below are calculated by density functional theory, and not measured. Each follows the name of its functional. The learned potential PET-MAD relaxed 144 starting structures. From its lowest and displacements of the best, r²SCAN in our DFT code (PAW, 500 eV, Gaussian smearing of 0.1 eV) relaxed 23 to 0.02 eV/Å on a shifted 3×3 k-mesh, and gave the listed sites' values on 7×7. The cell keeps the clean superlattice's size. HSE06, also in our DFT code, ran on the whole cell at r²SCAN's structures. Its value is its difference from r²SCAN on 2×2, added to r²SCAN's. Taking that on 2×2 with another shift instead moves the energies and shifts that are given by up to 0.01 eV. Band edges are the bulk crystal's in the same functional, placed in the cell by the potential at its atoms. For the lower density, only each region's lowest site, and any undistorted rival of a distorted one, were relaxed again by r²SCAN in a wider cell, with spin where they had it and values on 4×4. The meshes leave a change of under about 0.03 eV between the densities unresolved. A site has spin only where a moment is given. Nothing has spin–orbit coupling.", "check_against_measurements": "Eight partition energies, of B, P and As between Si or Ge and SiGe and of Be and Zn at junctions on GaAs and InP, were compared with values worked out from measured concentrations, after scaling to the measured alloy where that differed. r²SCAN had the preferred side right in all eight and missed them by 0.05 eV (root mean square), and HSE06 by 0.07 eV, against 0.12 eV for guessing no preference. Arsenic was tested only against Ge, and the values on Si are means over two ordered alloys, of which that with 25% Ge gave P no preference. No measurement tested the segregation energies to the interface itself, the shifts, the offsets, any interstitial, any other dopant or host, or any other sort of junction.", "numerical_checks": "In 13 cases at such junctions, r²SCAN single points in VASP came within 0.02 eV of our DFT code's for one segregation energy each and any shift, and a finer k-mesh moved those by up to 0.02 eV. A longer search found no lower site for that energy. In eight more, with Li, Na, Cu, Br, Tl, Pb, Sc and Cd, r²SCAN in VASP came within 0.03 eV.", "limits": "This is one ordered interface at 0 K, with one dopant atom in each cell. It has no steps, dislocations, vacancies, clusters or second phases, which can dominate a real sample, and nothing tests whether so much of the dopant would dissolve.", "interface": "Calculated figures here are r²SCAN's, unless another method is named. The cell is a coherent (001) superlattice of 29 Å of In₀.₅Ga₀.₅As and 29 Å of In₀.₅Al₀.₅As, in the zinc-blende structure, at r²SCAN's lattice constant of In₀.₅Ga₀.₅As (a = 5.890 Å). The In₀.₅Al₀.₅As is stretched by 0.1% in the plane. The In₀.₅Ga₀.₅As is an ordered stand-in for the random alloy, in which every As has two In and two Ga neighbours. Its cations have the CuAu order, along an axis in the interface's plane. The In₀.₅Al₀.₅As is an ordered stand-in for the random alloy, in which every As has two In and two Al neighbours. Its cations have the CuAu order, along an axis in the interface's plane. The two crystals share a plane of As at each interface, which is counted with the crystal below it. The atoms and the period were relaxed in r²SCAN from the ideal lattice's sites. No intermixed or stepped interface was tried, and there are no dislocations.", "definitions": "The segregation energy is that of the cell with Sn on the lowest site found at the interface, less that with it on the lowest found in one side's interior, both in place of Al, Ga or In. It is negative where the dopant prefers the interface, which reaches from about 4.6 Å under the boundary to 3.7 Å over it. The boundary is the height at which In₀.₅Ga₀.₅As, below, meets In₀.₅Al₀.₅As. The energies in sites count from that lowest site at the interface. Every cell is neutral and has one dopant, so in an interior too the dopants form a sheet. Its carriers can pass to the other side, 1 to 2 nm away, so that reference isn't a bulk crystal's at a set Fermi level. The shift is the rise that the dopant gives to the bands of In₀.₅Al₀.₅As against those of In₀.₅Ga₀.₅As, from the electrostatic potential at each side's deep atoms, followed along its slope to the boundary. Only one of the cell's two interfaces is doped. An offset is the edge of In₀.₅Al₀.₅As less that of In₀.₅Ga₀.₅As. Sites that replace different atoms are compared at the chemical potentials that the crystals InAs, GaAs and AlAs set. It wasn't tried in place of As or as an interstitial, where it may lie lower.", "dopant_density_in_1e14_per_cm2": 1.44, "segregation_energy_eV": {"from the interior of In₀.₅Ga₀.₅As": {"r2SCAN": 0.05, "HSE06": 0.04}, "from the interior of In₀.₅Al₀.₅As": {"r2SCAN": -0.09, "HSE06": -0.07}}, "band_offset_shift_eV": {"r2SCAN": null, "HSE06": null}, "lowest_site_at_the_interface": {"relaxed_in": "r2SCAN", "place": "the fourth atomic layer of In₀.₅Ga₀.₅As", "sort": "in place of Ga", "height_over_the_boundary_A": -4.4, "neighbours": "4 As at 2.68 Å", "replaces_atom": 67}, "partition_energy_eV": {"inside In₀.₅Al₀.₅As less inside In₀.₅Ga₀.₅As": {"r2SCAN": 0.14, "HSE06": 0.12}}, "band_offsets_eV": {"r2SCAN": {"clean": {"valence": -0.21, "conduction": 0.67}}, "HSE06": {"clean": {"valence": -0.21, "conduction": 0.61}}}, "at_a_lower_density_in_r2SCAN": {"dopant_density_in_1e14_per_cm2": 0.72, "segregation_energy_eV": {"from the interior of In₀.₅Ga₀.₅As": 0.06, "from the interior of In₀.₅Al₀.₅As": -0.16}, "band_offset_shift_eV": null, "neighbours_at_the_interface": "4 As at 2.67 Å"}, "sites": [{"relaxed_in": "r2SCAN", "place": "the interior of In₀.₅Ga₀.₅As", "sort": "in place of In", "height_over_the_boundary_A": -16.2, "neighbours": "4 As at 2.65 Å", "replaces_atom": 33, "counts_as_the_interface": false, "energy_eV": {"r2SCAN": -0.02}}, {"relaxed_in": "r2SCAN", "place": "the interior of In₀.₅Ga₀.₅As", "sort": "in place of Ga", "height_over_the_boundary_A": -16.2, "neighbours": "4 As at 2.68 Å", "replaces_atom": 35, "counts_as_the_interface": false, "energy_eV": {"r2SCAN": -0.05, "HSE06": -0.04}}, {"relaxed_in": "r2SCAN", "place": "the eighth atomic layer of In₀.₅Ga₀.₅As", "sort": "in place of In", "height_over_the_boundary_A": -10.3, "neighbours": "4 As at 2.65 Å", "replaces_atom": 49, "counts_as_the_interface": false, "energy_eV": {"r2SCAN": -0.02}}, {"relaxed_in": "r2SCAN", "place": "the fourth atomic layer of In₀.₅Ga₀.₅As", "sort": "in place of Ga", "height_over_the_boundary_A": -4.4, "neighbours": "4 As at 2.68 Å", "replaces_atom": 67, "counts_as_the_interface": true, "energy_eV": {"r2SCAN": 0.0, "HSE06": 0.0}, "band_offset_shift_eV": {"r2SCAN": null, "HSE06": null}}, {"relaxed_in": "r2SCAN", "place": "the second atomic layer of In₀.₅Ga₀.₅As", "sort": "in place of Ga", "height_over_the_boundary_A": -1.5, "neighbours": "4 As at 2.69 to 2.70 Å", "replaces_atom": 75, "counts_as_the_interface": true, "energy_eV": {"r2SCAN": 0.02, "HSE06": 0.02}, "band_offset_shift_eV": {"r2SCAN": null, "HSE06": null}}, {"relaxed_in": "r2SCAN", "place": "the first atomic layer of In₀.₅Al₀.₅As", "sort": "in place of Al", "height_over_the_boundary_A": 1.5, "neighbours": "4 As at 2.69 Å", "replaces_atom": 83, "counts_as_the_interface": true, "energy_eV": {"r2SCAN": 0.06}, "band_offset_shift_eV": {"r2SCAN": null}}, {"relaxed_in": "r2SCAN", "place": "the first atomic layer of In₀.₅Al₀.₅As", "sort": "in place of In", "height_over_the_boundary_A": 1.5, "neighbours": "4 As at 2.68 to 2.69 Å", "replaces_atom": 81, "counts_as_the_interface": true, "energy_eV": {"r2SCAN": 0.07}, "band_offset_shift_eV": {"r2SCAN": null}}, {"relaxed_in": "r2SCAN", "place": "the interior of In₀.₅Al₀.₅As", "sort": "in place of Al", "height_over_the_boundary_A": 13.2, "neighbours": "4 As at 2.70 Å", "replaces_atom": 115, "counts_as_the_interface": false, "energy_eV": {"r2SCAN": 0.12}}, {"relaxed_in": "r2SCAN", "place": "the interior of In₀.₅Al₀.₅As", "sort": "in place of In", "height_over_the_boundary_A": 13.2, "neighbours": "4 As at 2.69 Å", "replaces_atom": 113, "counts_as_the_interface": false, "energy_eV": {"r2SCAN": 0.09, "HSE06": 0.07}}], "change_in_an_electrons_potential_energy": {"about": "In r²SCAN, with the dopant on that lowest site: the median over the other atoms in slices of 4 Å, against the deep atoms of In₀.₅Ga₀.₅As.", "height_over_the_boundary_A": [-26, -22, -18, -14, -10, -6, -2, 1, 6, 10, 14, 18, 22, 26, 29], "eV": [0.05, 0.05, 0.04, 0.01, -0.08, -0.23, -0.25, -0.18, -0.12, -0.08, -0.05, -0.03, 0.0, 0.03, 0.04]}, "why_null": ["For r²SCAN's shift, HSE06's shift, the lower density's shift and a shift in sites: the doped cell has a partly filled band or bent bands, so that the shift depends on where it's read."], "structures": {"about": "Cartesian positions in Å, both relaxed in r²SCAN. The doped one has the lowest site at the interface, and began from PET-MAD's relaxed structure. Atoms count from 1.", "cell": [[8.3297, 0.0, 0.0], [0.0, 8.3297, 0.0], [0.0, 0.0, 58.8056]], "boundary_z": 28.64, "clean": ["In -0.001 0.000 0.704", "In 4.164 4.165 0.704", "Ga 4.164 0.000 0.711", "Ga -0.001 4.165 0.711", "As 2.163 -0.084 2.178", "As 6.328 4.081 2.178", "As 6.165 0.085 2.178", "As 2.000 4.249 2.178", "In 2.082 2.082 3.646", "In 6.247 6.247 3.646", "Ga 2.082 6.247 3.648", "Ga 6.247 2.082 3.648", "As 4.247 1.999 5.118", "As 0.082 6.164 5.118", "As 4.082 6.330 5.118", "As -0.083 2.166 5.118", "In -0.001 0.000 6.588", "In 4.164 4.165 6.588", "Ga 4.164 0.000 6.588", "Ga -0.001 4.165 6.588", "As 2.165 -0.083 8.059", "As 6.330 4.082 8.059", "As 6.164 0.083 8.059", "As 1.999 4.248 8.059", "In 2.082 2.082 9.529", "In 6.247 6.247 9.529", "Ga 2.082 6.247 9.529", "Ga 6.247 2.082 9.529", "As 4.247 1.999 11.000", "As 0.082 6.164 11.000", "As 4.081 6.330 11.000", "As -0.084 2.165 11.000", "In 0.000 0.000 12.470", "In 4.164 4.165 12.470", "Ga 4.164 0.000 12.470", "Ga -0.001 4.165 12.470", "As 2.165 -0.083 13.941", "As 6.330 4.082 13.941", "As 6.164 0.083 13.941", "As 1.999 4.248 13.941", "In 2.082 2.082 15.411", "In 6.247 6.247 15.411", "Ga 2.082 6.247 15.411", "Ga 6.247 2.082 15.411", "As 4.247 1.999 16.882", "As 0.082 6.164 16.882", "As 4.081 6.330 16.882", "As -0.084 2.165 16.882", "In -0.001 0.000 18.353", "In 4.164 4.165 18.353", "Ga 4.164 0.000 18.352", "Ga -0.001 4.165 18.352", "As 2.165 -0.083 19.823", "As 6.330 4.082 19.823", "As 6.164 0.083 19.823", "As 1.999 4.248 19.823", "In 2.082 2.083 21.294", "In 6.247 6.247 21.294", "Ga 2.082 6.247 21.293", "Ga 6.247 2.082 21.293", "As 4.248 2.000 22.764", "As 0.083 6.165 22.764", "As 4.081 6.330 22.764", "As -0.084 2.165 22.764", "In -0.001 0.000 24.235", "In 4.164 4.165 24.235", "Ga 4.164 0.000 24.233", "Ga -0.001 4.165 24.233", "As 2.166 -0.081 25.704", "As 6.331 4.083 25.704", "As 6.162 0.082 25.704", "As 1.997 4.246 25.704", "In 2.082 2.083 27.178", "In 6.247 6.247 27.178", "Ga 2.082 6.247 27.171", "Ga 6.247 2.082 27.170", "As 4.251 1.997 28.646", "As 0.086 6.162 28.646", "As 4.077 6.333 28.646", "As -0.088 2.168 28.646", "In -0.001 0.000 30.116", "In 4.164 4.165 30.116", "Al 4.164 0.000 30.113", "Al -0.001 4.165 30.113", "As 2.172 -0.088 31.584", "As 6.337 4.077 31.584", "As 6.156 0.088 31.584", "As 1.992 4.253 31.585", "In 2.082 2.082 33.056", "In 6.247 6.247 33.056", "Al 2.082 6.247 33.054", "Al 6.247 2.082 33.054", "As 4.254 1.994 34.525", "As 0.089 6.158 34.525", "As 4.074 6.337 34.525", "As -0.091 2.172 34.525", "In -0.001 0.000 35.995", "In 4.164 4.165 35.995", "Al 4.164 0.000 35.994", "Al -0.001 4.165 35.994", "As 2.171 -0.089 37.464", "As 6.336 4.076 37.464", "As 6.157 0.089 37.465", "As 1.992 4.254 37.465", "In 2.082 2.083 38.934", "In 6.247 6.247 38.934", "Al 2.082 6.248 38.934", "Al 6.247 2.083 38.934", "As 4.254 1.994 40.404", "As 0.089 6.158 40.404", "As 4.075 6.337 40.404", "As -0.090 2.172 40.404", "In -0.001 0.000 41.874", "In 4.164 4.165 41.874", "Al 4.164 0.000 41.874", "Al -0.001 4.165 41.874", "As 2.171 -0.089 43.344", "As 6.336 4.076 43.344", "As 6.157 0.090 43.344", "As 1.993 4.254 43.344", "In 2.082 2.083 44.813", "In 6.247 6.248 44.813", "Al 2.082 6.248 44.814", "Al 6.247 2.083 44.814", "As 4.253 1.993 46.283", "As 0.089 6.158 46.283", "As 4.075 6.337 46.283", "As -0.090 2.172 46.283", "In -0.001 0.000 47.753", "In 4.164 4.165 47.753", "Al 4.164 0.000 47.753", "Al -0.001 4.165 47.753", "As 2.171 -0.089 49.223", "As 6.336 4.076 49.223", "As 6.158 0.090 49.223", "As 1.993 4.255 49.223", "In 2.082 2.083 50.692", "In 6.247 6.248 50.692", "Al 2.082 6.248 50.693", "Al 6.247 2.083 50.693", "As 4.253 1.993 52.163", "As 0.088 6.158 52.163", "As 4.075 6.337 52.163", "As -0.090 2.172 52.163", "In -0.001 0.000 53.631", "In 4.164 4.165 53.631", "Al 4.164 0.000 53.634", "Al -0.001 4.165 53.634", "As 2.170 -0.090 55.103", "As 6.334 4.075 55.103", "As 6.159 0.090 55.103", "As 1.994 4.255 55.103", "In 2.082 2.083 56.571", "In 6.247 6.248 56.571", "Al 2.082 6.248 56.575", "Al 6.247 2.083 56.575", "As 4.250 1.996 58.042", "As 0.085 6.160 58.042", "As 4.079 6.334 58.042", "As -0.086 2.170 58.042"], "doped": ["In 0.004 0.012 0.674", "In 4.169 4.177 0.674", "Ga 4.169 0.012 0.680", "Ga 0.004 4.177 0.682", "As 2.168 -0.073 2.142", "As 6.332 4.092 2.143", "As 6.169 0.096 2.142", "As 2.005 4.261 2.143", "In 2.086 2.094 3.607", "In 6.249 6.259 3.607", "Ga 2.086 6.260 3.608", "Ga 6.249 2.094 3.608", "As 4.251 2.011 5.074", "As 0.086 6.177 5.072", "As 4.084 6.343 5.075", "As -0.080 2.177 5.072", "In 0.002 0.012 6.540", "In 4.167 4.177 6.540", "Ga 4.167 0.012 6.542", "Ga 0.002 4.177 6.535", "As 2.166 -0.071 8.007", "As 6.335 4.094 8.002", "As 6.167 0.095 8.007", "As 1.998 4.259 8.002", "In 2.081 2.096 9.472", "In 6.252 6.257 9.471", "Ga 2.081 6.256 9.470", "Ga 6.252 2.097 9.470", "As 4.251 2.017 10.931", "As 0.085 6.174 10.942", "As 4.082 6.336 10.930", "As -0.082 2.179 10.943", "In 0.001 0.012 12.408", "In 4.166 4.177 12.406", "Ga 4.166 0.011 12.383", "Ga 0.001 4.177 12.413", "As 2.179 -0.068 13.858", "As 6.328 4.093 13.880", "As 6.153 0.090 13.857", "As 2.004 4.260 13.879", "In 2.091 2.086 15.337", "In 6.242 6.267 15.338", "Ga 2.094 6.272 15.331", "Ga 6.238 2.080 15.329", "As 4.249 2.009 16.822", "As 0.092 6.199 16.781", "As 4.084 6.344 16.822", "As -0.089 2.152 16.779", "In 0.002 0.011 18.283", "In 4.167 4.176 18.292", "Ga 4.167 0.011 18.295", "Ga 0.002 4.174 18.198", "As 2.162 -0.075 19.774", "As 6.373 4.106 19.705", "As 6.172 0.097 19.774", "As 1.960 4.243 19.704", "In 2.063 2.115 21.212", "In 6.274 6.236 21.211", "Ga 2.037 6.214 21.188", "Ga 6.298 2.136 21.190", "As 4.277 2.148 22.614", "As 0.080 6.169 22.737", "As 4.059 6.199 22.609", "As -0.073 2.184 22.738", "In 0.006 0.012 24.205", "In 4.171 4.175 24.250", "Sn 4.174 0.007 24.226", "Ga 0.005 4.177 24.226", "As 2.036 -0.095 25.842", "As 6.345 4.102 25.719", "As 6.310 0.120 25.846", "As 1.998 4.252 25.718", "In 2.072 2.118 27.244", "In 6.277 6.236 27.246", "Ga 2.048 6.212 27.258", "Ga 6.302 2.144 27.261", "As 4.265 2.013 28.681", "As 0.081 6.136 28.753", "As 4.082 6.341 28.681", "As -0.060 2.220 28.753", "In 0.010 0.013 30.167", "In 4.174 4.177 30.166", "Al 4.174 0.012 30.153", "Al 0.011 4.178 30.247", "As 2.186 -0.076 31.630", "As 6.325 4.085 31.666", "As 6.163 0.099 31.629", "As 2.026 4.269 31.668", "In 2.100 2.087 33.114", "In 6.250 6.266 33.114", "Al 2.103 6.269 33.115", "Al 6.248 2.084 33.114", "As 4.264 1.996 34.587", "As 0.100 6.173 34.569", "As 4.087 6.357 34.587", "As -0.080 2.179 34.569", "In 0.010 0.011 36.042", "In 4.175 4.177 36.041", "Al 4.175 0.012 36.057", "Al 0.010 4.176 36.034", "As 2.178 -0.078 37.512", "As 6.349 4.087 37.502", "As 6.172 0.101 37.512", "As 2.001 4.266 37.502", "In 2.091 2.096 38.973", "In 6.259 6.256 38.973", "Al 2.091 6.257 38.973", "Al 6.259 2.096 38.973", "As 4.264 2.006 40.435", "As 0.099 6.168 40.438", "As 4.085 6.347 40.435", "As -0.079 2.185 40.438", "In 0.009 0.011 41.902", "In 4.174 4.176 41.902", "Al 4.174 0.011 41.900", "Al 0.009 4.176 41.905", "As 2.182 -0.078 43.365", "As 6.345 4.087 43.367", "As 6.167 0.101 43.365", "As 2.003 4.265 43.367", "In 2.091 2.093 44.832", "In 6.255 6.259 44.832", "Al 2.091 6.259 44.831", "Al 6.256 2.093 44.831", "As 4.263 2.004 46.296", "As 0.098 6.170 46.295", "As 4.084 6.348 46.296", "As -0.081 2.183 46.295", "In 0.008 0.011 47.761", "In 4.173 4.176 47.761", "Al 4.173 0.011 47.762", "Al 0.008 4.176 47.761", "As 2.179 -0.078 49.226", "As 6.344 4.087 49.225", "As 6.166 0.101 49.226", "As 2.001 4.265 49.225", "In 2.089 2.094 50.691", "In 6.254 6.258 50.691", "Al 2.089 6.259 50.691", "Al 6.254 2.094 50.691", "As 4.261 2.004 52.155", "As 0.096 6.169 52.155", "As 4.082 6.348 52.156", "As -0.082 2.184 52.156", "In 0.006 0.011 53.620", "In 4.171 4.176 53.620", "Al 4.171 0.011 53.622", "Al 0.006 4.176 53.622", "As 2.176 -0.078 55.086", "As 6.341 4.086 55.086", "As 6.165 0.102 55.086", "As 2.000 4.266 55.086", "In 2.087 2.094 56.551", "In 6.252 6.259 56.550", "Al 2.087 6.259 56.554", "Al 6.252 2.094 56.554", "As 4.255 2.007 58.015", "As 0.090 6.172 58.016", "As 4.084 6.346 58.015", "As -0.081 2.181 58.016"]}, "run_times": ["r²SCAN relaxation in our DFT code, 24 runs (160 atoms): 336 to 993 s each on 16 vCPUs (AMD EPYC, Intel Xeon).", "search of the dopant's sites with the learned potential PET-MAD (160 atoms): 255 s on 16 vCPUs (AMD EPYC).", "r²SCAN single point in our DFT code, 13 runs (2 to 160 atoms): 6 to 128 s each on 16 vCPUs (AMD EPYC, Intel Xeon).", "r²SCAN single point in our DFT code, 19 runs (160 atoms): 202 to 508 s each on 32 vCPUs (AMD EPYC, Intel Xeon).", "HSE06 single point in our DFT code, 10 runs (160 atoms): 175 to 256 s each on 32 vCPUs (AMD EPYC).", "HSE06 single point in our DFT code, 2 runs (2 atoms): 10 to 11 s each on 16 vCPUs (AMD EPYC).", "r²SCAN relaxation in our DFT code, 4 runs (320 atoms): 137 to 380 s each on 32 vCPUs (AMD EPYC).", "r²SCAN single point in our DFT code, 4 runs (320 atoms): 244 to 819 s each on 60 vCPUs (Intel Xeon).", "r²SCAN band edges of a bulk crystal in our DFT code, 4 runs (8 atoms): 7 to 19 s each on 16 vCPUs (AMD EPYC).", "HSE06 band edges of a bulk crystal in our DFT code, 2 runs (8 atoms): 29 to 33 s each on 16 vCPUs (AMD EPYC)."]}